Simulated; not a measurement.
{"formula": "MoSe2", "space_group": "P6_3/mmc", "property": "one free layer's structure and bands, and the energy to peel it off the crystal", "method": {"name": "r²SCAN+rVV10, with HSE06 for the gap that is marked so", "program": "dft", "known_error": "In our tests its exfoliation energies lay within the wide scatter of measurements for three crystals and 35% under the one measurement for a fourth, the gaps of 11 monolayers were on average a fifth narrower than tunnelling spectra give on a substrate (which itself narrows them), and the ionisation energies of three dichalcogenides were within 0.15 eV of the usual values on a substrate, so that with the narrow gaps their affinities came out 0.4 to 0.6 eV too large, while wide-gap BN's ionisation energy was 1.5 eV too small. Those tests were all without HSE06."}, "notes": ["The layer's values leave out spin–orbit coupling.", "The shortest contact between the crystal's layers is Se–Se.", "The layer was relaxed with about 14 Å of vacuum between its images, keeping its symmetry, and wasn't tested for distortions or unstable vibrations. Its cell is converged to about 0.3% by its stress, with any steps made between relaxations in fixed cells.", "The space group and the ground state are the bulk crystal's, as are the sizes of the errors in the later notes, though their warnings about the method hold for the layer too."], "caution": "Some of these results are doubtful; see the notes after them.", "structure": {"free_layer": {"layer_group_in_its_standard_setting": "p-6m2", "cell": {"a": 3.305, "b": 3.305, "gamma": 120.0}, "columns": ["element", "x", "y", "height_Å"], "atoms": [["Mo", 0.3333, 0.6667, 0.0], ["Se", 0.0, 0.0, -1.656], ["Se", 0.0, 0.0, 1.656]], "relaxed_in": "r²SCAN+rVV10"}, "bulk_crystal": {"cell": {"a": 3.305, "c": 13.092}, "sites": [["Mo", "2c", "1/3", "2/3", 0.25], ["Se", "4f", "1/3", "2/3", 0.6234]], "relaxed_in": "r²SCAN+rVV10", "starting_structure": "a calculated one from the Materials Project"}}, "values": {"exfoliation_energy_meV_per_Å2": 22.8, "exfoliation_energy_meV_per_atom": 72, "layer_band_gap_eV": 1.57, "layer_gap_is_direct": true, "layer_valence_top_at": "K", "layer_conduction_bottom_at": "K", "layer_band_gap_hse06_eV": 1.9, "layer_ionisation_energy_eV": 5.59, "layer_electron_affinity_eV": 4.02, "layer_magnetic_order": "none", "layer_thickness_between_outermost_nuclei_Å": 3.31, "layer_strain_when_freed_percent": 0.0, "layer_spacing_in_the_crystal_Å": 6.55, "shortest_contact_between_layers_Å": 3.75}, "ground_state": {"method": "r²SCAN+rVV10", "program": "dft", "energy_above_hull_meV_per_atom": 0, "magnetic_order": "none"}, "notes_on_the_results": {"notes": ["Where the edges lie is less sure than the gap, since other valleys may come close.", "In HSE06, by the DFT code, at the same positions and without spin–orbit coupling, the layer's gap is 1.90 eV, direct or nearly so. The crystal's gap in HSE06 is 1.39 eV.", "The remaining notes are on the crystal's structure and ground state.", "At its size, the gap in r²SCAN+rVV10 is typically 20 to 40% too narrow, by our tests, and can be under half the real one."]}, "run_times": {"this_property": ["r²SCAN+rVV10 single point, 6 runs: from 5 s (3 atoms, 49 k-points, cell with vacuum) to 22 s (6 atoms, 300 k-points) on 4 vCPUs, summing to 80 s.", "r²SCAN+rVV10 single point (6 atoms, 300 k-points): 11 s on 16 vCPUs (AMD EPYC).", "r²SCAN+rVV10 relaxation in a fixed cell, 2 runs (3 atoms, 100 k-points, cell with vacuum): 13 s (3 steps) and 27 s (5 steps) on 4 vCPUs.", "r²SCAN+rVV10 single point with band energies, 2 runs (3 atoms, 49 k-points, cell with vacuum): 9 s (bands at 63 k-points) and 10 s (bands at 19 k-points) on 4 vCPUs (AMD EPYC).", "HSE06 single point with band energies, 2 runs: 36 s (3 atoms, 98 k-points, bands at 5 k-points, cell with vacuum) and 72 s (6 atoms, 128 k-points, bands at 2 k-points) on 16 vCPUs (Intel Xeon).", "HSE06 single point (6 atoms, 128 k-points): 14 s on 16 vCPUs (Intel Xeon).", "Together these used 45 vCPU-minutes."]}}